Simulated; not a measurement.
{"formula": "AuSn2Sb", "space_group": "R3m", "property": "Mössbauer parameters", "of": {"nucleus": "121Sb"}, "method": {"name": "r²SCAN+rVV10", "program": "dft", "known_error": "In our tests its isomer shifts missed 16 measured ones by 0.5 mm/s on average, and its quadrupole couplings missed 83 measured ones of various elements, three of them Sb's, by 10% in the median."}, "notes": ["The parameters are for atoms at rest. Velocities are for the γ ray of 37.13 keV. The coupling is eQVzz, for the ground level's tabulated quadrupole moment Q of −543 mb (Stone, IAEA, INDC(NDS)-0833, 2021).", "The isomer shift is against InSb, from the density at the nucleus by a straight line that is fitted to the measured shifts of 16 sites. In our tests that line put InSb itself at +0.47 mm/s, and not at zero. How well it ranks similar crystals hasn't been tested.", "Spin–orbit coupling is left out, which can move the gradients at and beside Au, Sn and Sb. In our tests it moved some heavy elements' by next to nothing, and Bi's in Bi₂Se₃ by over half."], "caution": "The crystal's structure or ground state is in some doubt; see the notes after the results.", "structure": {"cell": {"a": 4.169, "c": 20.653}, "sites": [["Au", "3a", 0, 0, 0], ["Sn", "3a", 0, 0, 0.4039], ["Sn", "3a", 0, 0, 0.5907], ["Sb", "3a", 0, 0, 0.8339]], "relaxed_in": "r²SCAN+rVV10", "starting_structure": "a calculated one from the Alexandria database"}, "values": {"sites": {"Sb": {"isomer_shift_mm_per_s": -2.06, "quadrupole_coupling_mm_per_s": -5.33, "Vzz_1e21_V_per_m2": 12.2, "asymmetry": 0, "Vzz_axis": "along c"}}}, "ground_state": {"method": "r²SCAN+rVV10", "program": "dft", "energy_above_hull_meV_per_atom": 99, "magnetic_order": "none"}, "notes_on_the_results": {"notes": ["By Löwdin's projections, Sb's valence shell holds 1.71 s and 3.25 p electrons, of which the p orbital along the axis of Vzz holds 1.02 electrons, and the two across it 1.12 each on average. These counts move charge from anions to cations, so they compare only between sites with like neighbours, and to about 0.03 electron. In our tests an imbalance of under 0.2 electron followed the gradient poorly. In a few test crystals an s electron was worth about −19 mm/s of shift, and a p electron +1.", "The remaining notes are on the crystal's structure and ground state.", "Another structure of this formula, one from Alexandria in space group R-3m, lies 59 meV per atom below the crystal."]}, "run_times": {"this_property": ["r²SCAN+rVV10 single point with electric field gradients, 2 runs (4 atoms): 19 s (10,976 k-points) and 22 s (4,000 k-points) on 16 vCPUs.", "r²SCAN+rVV10 single point (4 atoms, 2,048 k-points): 30 s on 4 vCPUs (Intel Xeon).", "Together these used 13 vCPU-minutes."]}}